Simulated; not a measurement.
{"fragment": "SiI3CH3", "formula": "SiCH3I3", "face": "Mo₃Si(110)", "about": "Part of a network of reactions for the thermal atomic layer deposition of Mo3Si on itself. The slab was cut from the crystal at rev-vdW-DF2's lattice (a = 4.891 Å), and is 6.7 Å thick, with its lowest 44% of atoms held and Si outermost. In rev-vdW-DF2 it had the lowest surface energy of 15 endings of 5 low-index faces that aren't polar, each in its smallest cell, at chemical potentials midway between those of the film's equilibria with its two neighbouring solids. In rev-vdW-DF2's tests of this slab with Cl, CO and an adatom, a finer k-mesh than the energies' moved an energy of adsorption by up to 0.008 eV (0.5%), a wider cell (where the site was the same) by 0.005 eV (0.3%), and more held layers by 0.05 eV (3.1%), where the percentages are of those energies' mean size.", "method": "Plane-wave PAW DFT. rev-vdW-DF2 made the structures and vibrations, from starts that learned potentials proposed, and r²SCAN+rVV10, optB88-vdW and RPBE are single points on those structures. optB88-vdW is close kin to rev-vdW-DF2, so their agreement shows little, and RPBE has no dispersion, so it binds large fragments too weakly. A star marks what is adsorbed. Each fragment is alone in its cell on a clean face, where a film that grows is crowded and rough. Energies are electronic, with no zero-point energy unless they say so. The slab is Mo48Si24, with its lowest 32 atoms held, in a cell of 1.35 nm² by 25 Å, with a dipole correction. Its k-mesh is 2×2 shifted for structures and 3×3 shifted for energies, which are extrapolated from a Gaussian smearing of 0.2 eV. Each energy had a search for lower electronic states. rev-vdW-DF2's also tested for a magnet, and the other methods have spin only where it found one. Free molecules and solids were relaxed in rev-vdW-DF2 too, in cells and meshes of their own, and each method has one cutoff for them and the slab. Atoms count as bonded within 1.22 times the sum of their covalent radii plus 0.1 Å, and hollows of different stacking aren't told apart. Wavenumbers are with the slab held still, so by the reduced mass the stretch of a bond to one of its atoms is too low, by up to about half where that atom is much the lighter.", "search": "The learned potential PET-MAD relaxed 112 starts, which were made by bringing the free molecule down onto the face, and as that could put its centre on the slab, 72 more that were docked. It then tried 96 changes to the lowest. Another learned potential relaxed 144 more starts. DFT relaxed 2 of the proposed structures.", "known_errors": ["Against 9 binding energies of H, O and small molecules on Ru, Rh and Ir, derived from measurements, the mean absolute error was 0.33 eV (29% of the mean size) in rev-vdW-DF2, 0.49 (43%) in r²SCAN+rVV10, 0.33 (29%) in optB88-vdW and 0.29 (25%) in RPBE. In rev-vdW-DF2, all of them were too strong. RPBE's error is mostly that of NH₃ and two alkanes, which it binds too weakly or not at all. In rev-vdW-DF2, 7 differences between them of over 0.2 eV (0.61 on average) were 25% off, and 100% had the right sign. So rev-vdW-DF2 missed our pass mark (0.2 eV and 25%, with differences under 50% off and 85% right in sign). Trends between faces are barely tested. No measured case had a halogen, a precursor or a large ligand, or was on Mo or a compound.", "A random 75 early fragments were searched again, about three times as hard and from another seed. In rev-vdW-DF2 that found a state over 0.1 eV lower (3% of a mean formation energy) in 6 of them, by at most 0.8 eV. The larger ones among them had had about 50 to 65 starts on PET-MAD, where later ones have 112."], "adsorption_energy_eV": {"reaction": "SiI3CH3(g) → SiI3CH3*", "rev-vdW-DF2": -2.17, "r²SCAN+rVV10": -2.09, "optB88-vdW": -2.18, "RPBE": -0.51, "range": "1.67 eV, 96% of their mean size (0.09 eV without RPBE)", "signs": "agree"}, "formation_energy_eV": {"reaction": "CH4(g) + SiH4(g) + 3 HI(g) → SiI3CH3* + 4 H2(g)", "rev-vdW-DF2": -4.12, "r²SCAN+rVV10": -4.12, "optB88-vdW": -4.19, "RPBE": -2.1, "range": "2.09 eV, 58% of their mean size (0.07 eV without RPBE)", "signs": "agree"}, "desorption": {"about": "Whole, by detailed balance with an ideal gas, assuming that every collision sticks with no barrier, on 15 sites a nm². It may react sooner. The adsorbate's atoms vibrate harmonically on a rigid slab, with imaginary modes and those under 50 cm⁻¹ raised to that, which understates the entropy of what is loosely bound.", "°C": [200, 300, 400], "rev-vdW-DF2_zero_point_change_on_adsorbing_eV": -0.0, "free_energy_of_adsorption_at_10_Pa_eV": {"rev-vdW-DF2": [-0.8, -0.53, -0.26], "r²SCAN+rVV10": [-0.72, -0.45, -0.18], "optB88-vdW": [-0.81, -0.54, -0.27]}, "log10_rate_constant_per_s": {"rev-vdW-DF2": [-4.9, -1.1, 1.6], "r²SCAN+rVV10": [-4.1, -0.4, 2.2], "optB88-vdW": [-5.0, -1.2, 1.5], "range": [0.9, 0.8, 0.7]}, "unbound_at_this_structure_or_too_weakly_bound_for_a_rate_in": ["RPBE"]}, "in_rev-vdW-DF2": {"bonded": "Si to 1 Si; I to 1 Mo (×3)", "bonds_to_the_slab_Å": {"Si5–Si(s)": [2.44], "I6–Mo(s)": [3.04], "I7–Mo(s)": [2.9], "I8–Mo(s)": [2.9]}, "own_bonds_Å": {"C1–H2": 1.1, "C1–H3": 1.1, "C1–H4": 1.1, "C1–Si5": 1.9, "Si5–I6": 2.62, "Si5–I7": 2.79, "Si5–I8": 2.79}, "bader_charge_e": -0.56, "bader_charges_e": {"C1": -0.69, "H2": 0.03, "H3": 0.03, "H4": 0.03, "Si5": 1.19, "I6": -0.38, "I7": -0.38, "I8": -0.38}, "work_function_eV": {"clean": 4.7, "with_it": 4.52}, "d_band_centre_of_the_bonded_atoms_when_clean_eV": -0.28, "largest_move_of_a_slab_atom_Å": 0.13, "wavenumbers_cm-1": "34 34 45 51 61 81 93 95 101 138 160 187 201 251 278 652 758 778 1218 1392 1397 2942 3025 3034", "structure_Å": "C1 0.00 0.00 4.33; H2 0.99 -0.16 4.78; H3 -0.48 0.88 4.78; H4 -0.62 -0.88 4.53; Si5 0.15 0.22 2.45; I6 1.67 2.36 2.42; I7 -2.48 1.13 2.30; I8 1.90 -1.96 2.30; Si(s) -0.27 -0.38 0.11; Mo(s) 2.14 3.03 -0.50; Mo(s) -2.67 0.49 -0.52; Mo(s) 1.36 -2.35 -0.52"}, "run_times": ["a search for a fragment's poses with the learned potential PET-MAD (80 atoms): 601 s on 16 vCPUs (AMD EPYC).", "relaxations with a learned potential, and not DFT (80 atoms): 18 s on one shared H100.", "rev-vdW-DF2 relaxation of a slab, 3 runs (72 to 80 atoms): 31 to 123 s each on 16 vCPUs (AMD EPYC).", "rev-vdW-DF2 single point on a slab, with a search for lower electronic states, 3 runs (72 to 80 atoms): 15 to 328 s each on 16 vCPUs (AMD EPYC).", "r²SCAN+rVV10 single point on a slab, with a search for lower electronic states, 2 runs (72 to 80 atoms): 108 to 129 s each on 16 vCPUs (AMD EPYC).", "optB88-vdW single point on a slab, with a search for lower electronic states, 2 runs (72 to 80 atoms): 43 to 204 s each on 16 vCPUs (AMD EPYC, Intel Xeon).", "RPBE single point on a slab, with a search for lower electronic states, 2 runs (72 to 80 atoms): 35 to 58 s each on 16 vCPUs (AMD EPYC).", "rev-vdW-DF2 force constants of an adsorbate by finite differences in the DFT code, 2 runs (80 atoms): 313 to 496 s each on 16 vCPUs (AMD EPYC)."]}